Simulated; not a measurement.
{"formula": "Nd2Zr2O7", "space_group": "Fd-3m", "property": "the optical frequencies, with the atoms that move in each", "method": {"name": "lattice dynamics at Γ, starting from the crystal as relaxed in revPBE+D3", "program": "our DFT code", "run_in": "revPBE+D3", "as_run": ["Our DFT code calculated the vibrations at Γ by perturbation theory in revPBE+D3, for the relaxed crystal."], "in_general": "The harmonic frequencies at the zone centre of the primitive cell are calculated in the ground state's own method and magnetic order, for a metal or an insulator. They leave out the longitudinal shift, anharmonicity and the rest of the zone, so they can't show that a crystal is stable. Against 15 or more crystals' measurements, r²SCAN's and HSE06's highest frequency was typically 2 or 3% off, more if soft. Our DFT code gives the force constants, or VASP the forces on displaced atoms, from which our own scripts take them. The scripts impose the crystal's symmetry and the acoustic sum rule, and find the modes.", "caveats": ["Our PAW files hold the 4f electrons of Nd in the core, as those of a trivalent ion, so its 4f moments and levels are left out unless a method treats that shell by name."]}, "notes": ["Our DFT code calculated the vibrations at Γ by perturbation theory in revPBE+D3, for the relaxed crystal."], "values": {"lowest_optical_vibration_at_Γ_in_cm⁻¹": 39, "highest_vibration_at_Γ_without_the_longitudinal_shift_in_cm⁻¹": 741}, "structure": {"origin_choice": 2, "cell": {"a": 10.707}, "sites": [["Nd", "16c", 0, 0, 0], ["Zr", "16d", 0.5, 0.5, 0.5], ["O", "8a", 0.125, 0.125, 0.125], ["O", "48f", 0.4154, 0.125, 0.125]], "relaxed_in": "revPBE+D3", "starting_structure": "a measured one from the Crystallography Open Database"}, "notes_on_the_results": {"notes": ["Optical vibrations at Γ in cm⁻¹, each with the element that has the largest share of its kinetic energy: 39 (×3, 99% Nd), 81 (×2, 91% Nd), 87 (×3, 47% Zr), 116 (×3, 79% Nd), 123 (×3, 95% Zr), 124 (×2, 67% O), 182 (×3, 45% Zr), 204 (×3, 92% O), 235 (75% Nd), 243 (×3, 100% O), 279 (×3, 97% O), 284 (91% Zr), 300 (×3, 100% O), 318 (×2, 100% O), 319 (×3, 53% Zr), 348 (84% O), 378 (×2, 61% Zr), 379 (×3, 90% O), 403 (×3, 100% O), 480 (100% O), 487 (×3, 91% O), 523 (×3, 100% O), 551 (×3, 100% O), 556 (×3, 98% O), 741 (×3, 100% O). In a polar crystal these are the transverse frequencies.", "Each element's frequency in cm⁻¹, if one of its atoms moved in every primitive cell, all in step, with the other atoms held, as a root mean square over sites and directions: Nd 135, Zr 229 and O 421. The root mean square of all the frequencies at Γ, with the three acoustic ones as zero, is 354 cm⁻¹."]}, "run_times": {"this_calculation": ["Our DFT code, revPBE+D3 DFPT Γ-point phonons with their ground state (22 atoms, 3×3×3 k-mesh): 28 s on 16 vCPUs (AMD EPYC)."]}}